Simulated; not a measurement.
{"formula": "Sm2CoGa8", "space_group": "P4/mmm", "property": "Bader charges", "method": {"name": "r²SCAN, with Bader's analysis of the density", "program": "our DFT code", "known_error": "In our tests on ten compounds of lanthanides with 4f in the core, our DFT code's charge on the lanthanide was 0.03 to 0.08 e higher than VASP's, and no other element's differed by more."}, "notes": ["Sites are numbered by element in the order of the structure's list, and are given only where an element's atoms differ by 0.05 e or more.", "A Bader charge is not an oxidation state: in a salt it's usually smaller, and in an alloy it also counts how the atoms share the space.", "Our own script averages the atoms' charges, and gives any maximum of the density on a bond between two like atoms of a non-metal or metalloid to those atoms.", "Electrons between the atoms, as in an electride, count as an atom's unless the density has a maximum there.", "The remaining notes are on the crystal's structure and ground state.", "Sm is calculated as trivalent, with its 4f electrons held in the core, so their moment and levels are left out. Its PAW file is pslibrary's, regenerated with an added f projector that was set by agreement with VASP.", "r²SCAN puts the magnetic metals Cr, Fe and Co too low in energy beside many of their compounds, so one that has been made can seem unstable, most of all where that element is among its competing phases."], "structure": {"cell": {"a": 4.244, "c": 11.161}, "sites": [["Sm", "2g", 0, 0, 0.3044], ["Co", "1a", 0, 0, 0], ["Ga", "2e", 0, 0.5, 0.5], ["Ga", "2h", 0.5, 0.5, 0.3017], ["Ga", "4i", 0, 0.5, 0.1133]], "relaxed_in": "r²SCAN", "starting_structure": "a calculated one from the Materials Project"}, "values": {"mean_charges_e": {"Sm": 1.28, "Co": -0.54, "Ga": -0.25}, "charges_of_unlike_sites_e": {"Ga1": -0.4, "Ga2": -0.46, "Ga3": -0.07}, "mean_basin_volumes_Å3": {"Sm": 17.8, "Co": 14.2, "Ga": 18.9}}, "ground_state": {"method": "r²SCAN", "program": "our DFT code", "energy_above_hull_meV_per_atom": 42, "magnetic_order_without_4f_moments": "none"}, "run_times": {"this_property": ["Our DFT code, r²SCAN single point with Bader charges (11 atoms, 432 k-points): 37 s on 4 vCPUs (AMD EPYC)."]}}